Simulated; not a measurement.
{"formula": "Li2S2O7", "space_group": "Pnma", "property": "orbital make-up of the electronic states", "method": {"name": "r²SCAN, with Löwdin's projections of the states", "program": "our DFT code", "known_error": "In our tests on 61 crystals, our DFT code and VASP agreed within 0.05 eV on a centre and 1 point on a share nine times in ten, but another choice of orbitals often changes a share by 10 to 60% of itself, and typically moves a centre by 0.1 eV, or by 0.3 for an early metal's d and 0.7 for a metal's p."}, "notes": ["Our DFT code projects the states on free atoms' orbitals, made orthogonal by Löwdin's method, and our own script averages over energy, so counts and shares are approximate.", "A shell's centre is the mean energy of the middle 80% of its filled states, over all its element's atoms, and its marks are the means around their 10% and 90% points. Its count includes its share of the bonds, so a formally empty shell has one too.", "Energies are from the valence-band top, and states are counted down to −12 eV. A shell may have gaps between its marks, so its centre is a mean and needn't be a level. Weight in a distant band can pull a mark far out, and the centre too.", "The shares of the highest filled and the lowest empty state are means over any states that are degenerate with them. Those within 0.3 eV can differ, since a flatter band nearby can outweigh that state.", "The remaining notes are on the crystal's structure and ground state.", "The gap in r²SCAN is typically 20 to 30% too narrow, by our tests."], "caution": "Some of these results are doubtful; see the notes after them.", "values": {"filled_shells": {"S 3p": {"electrons_per_atom": 1.3, "centre_eV": -6.34, "lower_mark_eV": -10.5, "upper_mark_eV": -3.5}, "O 2p": {"electrons_per_atom": 4.9, "centre_eV": -2.94, "lower_mark_eV": -6.9, "upper_mark_eV": -0.6}}, "shares_within_0.3_eV_of_the_valence_band_top_percent": {"O 2p": 99, "the rest": 1}, "shares_within_0.3_eV_of_the_conduction_band_bottom_percent": {"O 2p": 16, "S 3p": 5, "the rest": 79}, "shares_of_the_highest_filled_state_percent": {"O 2p": 99, "the rest": 1}, "shares_of_the_lowest_empty_state_percent": {"O 2p": 13, "S 3p": 3, "the rest": 84}}, "structure": {"cell": {"a": 13.15, "b": 8.218, "c": 4.865}, "sites": [["Li", "8d", 0.1038, 0.0689, 0.1001], ["S", "4c", 0.2836, 0.25, 0.7777], ["S", "4c", 0.4964, 0.25, 0.8862], ["O", "4c", 0.0553, 0.25, 0.3618], ["O", "4c", 0.1993, 0.25, 0.969], ["O", "4c", 0.3815, 0.25, 0.9997], ["O", "8d", 0.0081, 0.102, 0.7746], ["O", "8d", 0.206, 0.6018, 0.1226]], "relaxed_in": "r²SCAN", "starting_structure": "a calculated one from the Materials Project"}, "ground_state": {"method": "r²SCAN", "program": "our DFT code", "energy_above_hull_meV_per_atom": 0, "magnetic_order": "none"}, "notes_on_the_results": {"notes": ["What a shell has below the lowest energy that is counted, as in the 2s bands of N, O and F, is left out, so its count can be short. That limit may run through a band here, so the marks and centres of S 3p may depend on it.", "The rest of the states lies in shells that aren't named, such as most elements' outer s, or in no orbital, as between the atoms. At the conduction-band bottom it is so large that the named shells are a poor description. Most metals' empty p shells aren't projected on, so their neighbours' counts and shares take in part of that weight.", "The remaining notes are on the crystal's structure and ground state.", "Learned potentials relaxed some other structures of this formula and put them higher, and DFT didn't calculate them, so one may still be lower."]}, "run_times": {"this_property": ["Our DFT code, r²SCAN single point with density of states (44 atoms, 45 k-points, 420-point k-mesh for the density of states): 58 s on 16 vCPUs (AMD EPYC)."]}}